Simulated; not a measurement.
{"formula": "Au8Zn2Ga", "space_group": "C2/m", "property": "electric field gradients and quadrupole couplings", "method": {"name": "r²SCAN", "program": "dft", "known_error": "These runs use's own PAW data, which differ from the ground state's."}, "notes": ["The gradients are for atoms at rest. Vzz is the tensor's principal value of largest size. A coupling is the size of eQVzz/h, for the isotope's tabulated quadrupole moment Q (Stone, IAEA, INDC(NDS)-0833, 2021). A site's number counts its element's sites in the structure's order.", "Spin–orbit coupling is left out, which can move the gradients at and beside Au. In our tests it moved some heavy elements' by next to nothing, and Bi's in Bi₂Se₃ by over half."], "caution": "Some of these results are doubtful; see the notes after them.", "structure": {"cell": {"a": 14.67, "b": 3.988, "c": 6.572, "beta": 103.37}, "sites": [["Au", "4i", 0.0996, 0, 0.4794], ["Au", "4i", 0.1689, 0, 0.9407], ["Au", "4i", 0.3282, 0, 0.7436], ["Au", "4i", 0.4733, 0, 0.253], ["Zn", "4i", 0.2946, 0, 0.3215], ["Ga", "2a", 0, 0, 0]], "relaxed_in": "r²SCAN", "starting_structure": "a calculated one from the Alexandria database"}, "values": {"sites": {"Au1": {"Vzz_1e21_V_per_m2": -6.11, "asymmetry": 0.7, "Vzz_axis": "along b", "isotope": "197Au", "quadrupole_coupling_size_MHz": 80.9, "highest_NQR_line_MHz": 43.6}, "Au2": {"Vzz_1e21_V_per_m2": 4.17, "asymmetry": 0.36, "Vzz_axis": "along b", "isotope": "197Au", "quadrupole_coupling_size_MHz": 55.2, "highest_NQR_line_MHz": 28.2}, "Au3": {"Vzz_1e21_V_per_m2": 15.0, "asymmetry": 0.87, "Vzz_axis": "at 60° to its shortest bond (to Zn)", "isotope": "197Au", "quadrupole_coupling_size_MHz": 199, "highest_NQR_line_MHz": 111}, "Au4": {"Vzz_1e21_V_per_m2": 6.97, "asymmetry": 0.98, "isotope": "197Au", "quadrupole_coupling_size_MHz": 92.1, "highest_NQR_line_MHz": 53.0}, "Zn": {"Vzz_1e21_V_per_m2": 3.29, "asymmetry": 0.12, "isotope": "67Zn", "quadrupole_coupling_size_MHz": 9.72, "highest_NQR_line_MHz": 2.91}, "Ga": {"Vzz_1e21_V_per_m2": 7.87, "asymmetry": 0.95, "isotope": "69Ga", "quadrupole_coupling_size_MHz": 32.5, "highest_NQR_line_MHz": 18.6}}}, "ground_state": {"method": "r²SCAN", "program": "dft", "energy_above_hull_meV_per_atom": 24, "magnetic_order": "none"}, "notes_on_the_results": {"notes": ["At Au2, a coarser mesh of k-points changes the gradient by 9%.", "By Löwdin's projections in the DFT code, Au1's d orbitals hold 9.77 electrons, and dxy + dx²−y² − (dxz + dyz)/2 − dz² is +0.02, with z along the axis of Vzz; Au3's d orbitals hold 9.76 electrons, and dxy + dx²−y² − (dxz + dyz)/2 − dz² is −0.02, with z along the axis of Vzz; Au4's d orbitals hold 9.72 electrons, and dxy + dx²−y² − (dxz + dyz)/2 − dz² is 0.00, with z along the axis of Vzz. These counts move charge from anions to cations, so they compare only between sites with like neighbours, and to about 0.03 electron. A positive imbalance makes Vzz more positive, but uneven p orbitals, which aren't counted, often outweigh it.", "The gradient at Au1, Au2, Au3 and Au4 is less sure than the known error says. Those of linear gold(I) were 11 to 38% too small, and those of square-planar gold(III) up to 1.9 mm/s off, most of all where the measured one is near zero.", "At Zn and Ga, a coarser mesh of k-points may change the gradient by up to a quarter, or by 0.04 × 10²¹ V/m² where it is small.", "Where the asymmetry is near 1, Vzz's sign and axis say little."]}, "run_times": {"this_property": ["r²SCAN single point with electric field gradients (11 atoms, 1,080 k-points): 62 s on 16 vCPUs (Intel Xeon).", "r²SCAN single point with electric field gradients on a coarser k-mesh as a check (11 atoms, 540 k-points): 28 s on 4 vCPUs (AMD EPYC).", "r²SCAN single point (11 atoms, 540 k-points): 24 s on 16 vCPUs (AMD EPYC).", "Together these used 25 vCPU-minutes."]}}